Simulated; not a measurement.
{"formula": "CsRbF3", "space_group": "Cm", "property": "band gap", "method": {"name": "HSE06, without phonons or spin–orbit coupling", "program": "dft", "known_error": "We have no test on such magnets, and in our tests on 44 magnetic insulators of 3d metals HSE06 missed the measured gap by 0.7 eV on average."}, "notes": ["Coordinates of k are in the reciprocal axes of the conventional cell.", "The remaining notes are on the crystal's structure and ground state.", "r²SCAN can choose the wrong magnetic order, or give one to a crystal that really has none."], "caution": "The crystal's structure or ground state is in some doubt; see the notes after the results.", "values": {"band_gap_eV": 3.23, "gap_type": "direct", "valence_top_at": "zone-boundary point k = (1, 0, −1)", "conduction_bottom_at": "zone-boundary point k = (1, 0, −1)", "least_direct_gap_eV": 3.23, "sizes_of_the_largest_moments_within_atomic_spheres_μB": {"F": 0.48}}, "structure": {"cell": {"a": 7.84, "b": 4.091, "c": 7.984, "beta": 119.46}, "sites": [["Cs", "2a", 0, 0, 0], ["Rb", "2a", 0.4294, 0, 0.5372], ["F", "2a", 0.2045, 0, 0.7593], ["F", "2a", 0.6372, 0, 0.3385], ["F", "2a", 0.8195, 0, 0.2399]], "relaxed_in": "r²SCAN", "starting_structure": "a calculated one from the Alexandria database"}, "ground_state": {"method": "r²SCAN", "program": "dft", "energy_above_hull_meV_per_atom": 27, "band_gap_eV": 1.47, "magnetic_order": "ferromagnetic", "kind_of_order_is_decided_in_this_method": false}, "notes_on_the_results": {"notes": ["Both edges belong to the minority spin.", "The valence bands are as high at the zone-boundary point k = (1, 0, −0.5), to within 0.01 eV.", "The remaining notes are on the crystal's structure and ground state.", "The magnetic order is undecided, since the lowest states are too close to rank with confidence.", "The gap depends on the order: in r²SCAN and on the same k-points, another state, with opposed spins and no net moment, has a gap that is 0.09 eV wider."]}, "run_times": {"this_property": ["HSE06 single point with band energies (5 atoms, 75 k-points, bands at 9 k-points, spin-polarised): 30 s on 16 vCPUs (Intel Xeon)."]}}